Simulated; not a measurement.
{"formula": "MgZnO2", "space_group": "Pmc2_1", "property": "a dopant's or impurity's charge states, levels and formation energy", "of": {"defect": "W on Mg's site"}, "series": ["Guests on Mg's site in MgZnO2 (Pmc2_1)", "W on Mg's site in different crystals"], "results": {"r²SCAN": {"method": {"name": "r²SCAN supercell at one k-point, searched from several starting structures in PBEsol, corrected for its size, and set against HSE06's band edges, with the energies of the states that are stable or nearly so from a larger supercell of 160 atoms", "program": "VASP 6.6.1 for the supercells and the alignment of the band edges, and our DFT code for the host's permittivities, gap in HSE06 and competing phases, with our own scripts for the search, the relaxations and the size correction", "known_error": "As it's run here, against 33 measured levels of 4d and 5d metals on a site (21 in Si or Ge), this method was 0.18 eV off on average, or 14% of the gap (35% at worst), and mostly too high, where guessing mid-gap is 26% off. Any that it didn't find in the gap (5) count as at its edge. That passed our mark. The tests of the method as it's run here weren't blind: the calculation, and our rules for which values count, were refined after results on those cases had been seen, though nothing was fitted to them. Formation energies were checked only for 8 interstitial 3d metals in Si, and were 0.43 eV (16%) from measured ones on average, and mostly too low.", "formation_energies": "They are VASP's, all lowered by 0.37 eV, which is our DFT code's difference from it on single points at a charge of +2, each with its own elements. That is because VASP's PAW files here are lighter. At a charge of +4 the shifted energy still lies about 0.34 eV above our DFT code's. The codes' difference can change with the guest's valence and bonds, so at another charge most of that shift may not apply."}, "values": {"host_band_gap_in_HSE06_eV": 3.87, "stable_charges": [4, 3, 2, 1, 0], "further_charges_may_be_stable": true, "transition_levels": [{"charges": "+4/+3", "above_valence_band_eV": 1.28, "below_conduction_band_eV": 2.59}, {"charges": "+3/+2", "above_valence_band_eV": 1.89, "below_conduction_band_eV": 1.98}, {"charges": "+2/+1", "above_valence_band_eV": 3.46, "below_conduction_band_eV": 0.41}, {"charges": "+1/0", "above_valence_band_eV": 3.84, "below_conduction_band_eV": 0.02}], "formation_energy_with_fermi_level_at_valence_band_top_eV": {"+4": -6.25, "+3": -4.97, "+2": -3.09, "+1": 0.37, "0": 4.21}, "formation_energy_with_fermi_level_in_mid_gap_eV": 0.78, "growth_for_these_energies": {"favours_the_defect": "most", "chemical_potentials_from_elements_at_0_K_eV": {"W": -0.14, "Mg": -2.66}, "in_equilibrium_with": ["the phases into which the crystal would decompose, in its place", "elemental Zn", "solid ZnO from the Materials Project", "solid MgWO₄ from the Materials Project", "solid MgO from the Materials Project"]}, "unpaired_electrons": {"+4": 0, "+3": 1, "+2": 2, "+1": 3, "0": null}, "capture_of_a_carrier": {"charge_before": 3, "captures": "electron", "zero_phonon_line_eV": 1.98, "relaxation_energy_eV": 0.99, "mean_phonon_energy_meV": 62, "huang_rhys_factor": 15.9, "classical_barrier_to_nonradiative_capture_eV": 0.25, "emission_peak_if_radiative_eV": 0.99, "emission_width_at_300_K_eV": 0.64}}, "bader_charges": {"method": "Bader's partition of r²SCAN's density in our DFT code, on VASP's structures and spins, in units of e. They are usually much smaller than formal charges.", "by_the_cell's_charge": {"+4": {"guest": 2.99, "atom_that_it_replaces": 1.74, "nearest_neighbours": [{"element": "O", "count": 4, "mean_charge": -1.17, "in_the_perfect_crystal": -1.5}]}, "+3": {"guest": 2.63, "atom_that_it_replaces": 1.74, "nearest_neighbours": [{"element": "O", "count": 4, "mean_charge": -1.25, "in_the_perfect_crystal": -1.5}]}, "+2": {"guest": 2.27, "atom_that_it_replaces": 1.74, "nearest_neighbours": [{"element": "O", "count": 4, "mean_charge": -1.32, "in_the_perfect_crystal": -1.5}]}, "+1": {"guest": 1.85, "atom_that_it_replaces": 1.74, "nearest_neighbours": [{"element": "O", "count": 4, "mean_charge": -1.35, "in_the_perfect_crystal": -1.5}]}, "0": {"guest": 1.74, "atom_that_it_replaces": 1.74, "nearest_neighbours": [{"element": "O", "count": 4, "mean_charge": -1.36, "in_the_perfect_crystal": -1.5}]}}}, "second_code": {"method": "Our DFT code repeated the stable states in r²SCAN as single points on VASP's structures and spins, with its own PAW files and its own energies of the elements. It then searched each for a lower electronic state, with the spin free and the atoms held. The structures, the band edges, any change in a larger supercell and any hydrogen-like estimate are taken from the first calculation, so those aren't checked.", "levels_above_valence_band": {"(+4/+3)": {"VASP_eV": 1.28, "dft_eV": 1.47, "difference_as_percent_of_the_gap": 4.9}, "(+3/+2)": {"VASP_eV": 1.89, "dft_eV": 2.03, "difference_as_percent_of_the_gap": 3.9}, "(+2/+1)": {"VASP_eV": 3.46, "dft_eV": 3.52, "difference_as_percent_of_the_gap": 1.6}, "(+1/0)": {"VASP_eV": 3.84, "dft_eV": 3.89, "difference_as_percent_of_the_gap": 1.1}}, "formation_energy_from_the_elements_in_mid_gap": {"VASP_eV": 3.67, "dft_eV": 3.31, "difference_as_percent": -10.0}, "search_by_charge": {"+4": "It found no state more than 0.05 eV lower.", "+3": "It found no state more than 0.05 eV lower.", "+2": "It found no state more than 0.05 eV lower.", "+1": "It found no state more than 0.05 eV lower.", "0": "It found no state more than 0.05 eV lower."}}, "g0w0": {"method": "Our DFT code ran G₀W₀ from r²SCAN, without spin–orbit coupling, on the host's own cell, with a k-mesh of 4×3×3, and on the defect's closed shells, with the supercell's 64 sites and one k-point. A closed shell's quasiparticle gives the level with the atoms held, and our own code corrects that for the cell's size, taking its charge as a point. VASP's energy of the relaxation that follows is added where an electron leaves, and subtracted where one arrives. A level that takes several electrons at once is the mean of its steps. These levels weren't converged in the cell's size or checked against measurements, and a d or f level can depend strongly on the functional from which G₀W₀ starts.", "host's_gap_eV": 4.8, "levels": {"(+4/+3)": {"r²SCAN's_level_as_percent_of_HSE06's_gap": 33, "G₀W₀'s_level_above_its_valence_band_eV": 1.6, "as_percent_of_its_gap": 33, "steps": [{"from_charge": 4, "to_charge": 3, "G₀W₀'s_level_with_the_atoms_held_eV": 2.54, "r²SCAN's_relaxation_energy_eV": 1.11, "change_in_a_larger_supercell_eV": 0.16}]}}}}, "HSE06": {"method": {"name": "HSE06 supercell at one k-point, with the atoms relaxed from where r²SCAN left them after a search in PBEsol, and corrected for its size, with r²SCAN's changes of energy in a larger supercell of 160 atoms", "program": "Our DFT code, after the semilocal runs in VASP 6.6.1, with our own scripts for the search, the relaxations and the size correction", "known_error": "As it's run here, against 33 measured levels of 4d and 5d metals on a site (21 in Si or Ge), this method was 0.12 eV off on average, or 10% of the gap (32% at worst), and mostly too high, where guessing mid-gap is 26% off. Any that it didn't find in the gap (6) count as at its edge. That passed our mark. The tests of the method as it's run here weren't blind: the calculation, and our rules for which values count, were refined after results on those cases had been seen, though nothing was fitted to them."}, "values": {"host_band_gap_eV": 3.87, "stable_charges": [4, 3, 2, 1, 0], "further_charges_may_be_stable": true, "transition_levels": [{"charges": "+4/+3", "above_valence_band_eV": 1.36, "below_conduction_band_eV": 2.5}, {"charges": "+3/+2", "above_valence_band_eV": 1.91, "below_conduction_band_eV": 1.96}, {"charges": "+2/+1", "above_valence_band_eV": 3.59, "below_conduction_band_eV": 0.27}, {"charges": "+1/0", "above_valence_band_eV": null, "below_conduction_band_eV": null}], "capture_of_a_carrier": {"charge_before": 3, "captures": "electron", "zero_phonon_line_eV": 1.96, "relaxation_energy_eV": 1.18, "mean_phonon_energy_meV": 78, "huang_rhys_factor": 15.0, "classical_barrier_to_nonradiative_capture_eV": 0.13, "emission_peak_if_radiative_eV": 0.78, "emission_width_at_300_K_eV": 0.75}}}, "DD-RSH-CAM": {"method": {"name": "DD-RSH-CAM supercell at one k-point, with the atoms relaxed from where r²SCAN left them after a search in PBEsol, and corrected for its size, with r²SCAN's changes of energy in a larger supercell of 160 atoms", "program": "Our DFT code, after the semilocal runs in VASP 6.6.1, with our own scripts for the search, the relaxations and the size correction", "known_error": "As it's run here, against 31 measured levels of 4d and 5d metals on a site (21 in Si or Ge), this method was 0.17 eV off on average, or 13% of the gap (32% at worst), and mostly too high, where guessing mid-gap is 25% off. Any that it didn't find in the gap (6) count as at its edge. That passed our mark. It gave no value for 2 more. The tests of the method as it's run here weren't blind: the calculation, and our rules for which values count, were refined after results on those cases had been seen, though nothing was fitted to them."}, "values": {"host_band_gap_eV": 5.73, "stable_charges": [4, 3, 2, 1, 0], "further_charges_may_be_stable": true, "transition_levels": [{"charges": "+4/+3", "above_valence_band_eV": 2.38, "below_conduction_band_eV": 3.35}, {"charges": "+3/+2", "above_valence_band_eV": 2.97, "below_conduction_band_eV": 2.76}, {"charges": "+2/+1", "above_valence_band_eV": 4.88, "below_conduction_band_eV": 0.85}, {"charges": "+1/0", "above_valence_band_eV": 5.67, "below_conduction_band_eV": 0.07}], "capture_of_a_carrier": {"charge_before": 2, "captures": "hole", "zero_phonon_line_eV": 2.97, "relaxation_energy_eV": 1.32, "mean_phonon_energy_meV": 78, "huang_rhys_factor": 17.0, "classical_barrier_to_nonradiative_capture_eV": 0.51, "emission_peak_if_radiative_eV": 1.65, "emission_width_at_300_K_eV": 0.79}}}}, "agreement": "The functionals r²SCAN, HSE06 and DD-RSH-CAM agree that this defect can turn positive (a donor level), and that it is stable at a charge of +4, +3, +2, +1 and 0. A level counts here however deep it is, and needn't dope the crystal. Further charges may be stable in each. Of the levels that can be compared, (+4/+3) differs most: r²SCAN, HSE06 and DD-RSH-CAM put it 33%, 35% and 42% of the way up their gaps, and differ by 9% of the gap. Levels that aren't settled in HSE06 are left out of this comparison, and may differ more. These results aren't independent: the hybrids start from r²SCAN's structures and spins, or from each other's, and try no other charge, and r²SCAN takes HSE06's band edges.", "formation_energy_from_the_elements_in_mid_gap": {"about": "The guest comes from its element at 0 K, and any atom that it replaces returns to its own, so no compound limits their chemical potentials. The Fermi level is in the middle of HSE06's gap, and each method has its own lowest charge there. The elements have r²SCAN's structures and magnetic orders in each method, but for weak moments and moves worth under 0.05 eV, and any change that r²SCAN found in a larger supercell is added in each. Unless it's noted otherwise, the r²SCAN and rev-vdW-DF2 values are VASP's, shifted by our DFT code's difference from it on single points in r²SCAN. The HSE06 value comes from the same code and supercells as its levels, with no dispersion forces. The rev-vdW-DF2 value comes from single points in VASP on r²SCAN's structures and spins, at each charge within 0.5 eV of the lowest in r²SCAN. HSE06's and rev-vdW-DF2's formation energies haven't been checked against measurements. The charge in mid-gap is +2 in r²SCAN, +2 in HSE06, +3 in rev-vdW-DF2. HSE06's value rests on elemental W, and a hybrid is poorly suited to a metal with partly filled d bands. The shift of VASP's values is 0.37 eV downwards.", "r²SCAN": {"program": "VASP, shifted towards our DFT code", "charge": 2, "energy_eV": 3.31}, "HSE06": {"program": "our DFT code", "charge": 2, "energy_eV": 3.17, "by_charge_with_fermi_level_at_valence_band_top_eV": {"+4": -3.97, "+3": -2.6, "+2": -0.69, "+1": 2.9}}, "rev-vdW-DF2": {"program": "VASP, shifted towards our DFT code", "charge": 3, "energy_eV": 3.44}, "agreement": {"on_the_sign": "they agree", "spread_eV": 0.27, "spread_as_percent_of_the_mean_size": 8}}, "explaining_quantities": {"about": "These are for the first supercell, and the charges that came out stable, except those whose energy is only an estimate. Each functional relaxes from the last one's structure, and stops once it's predicted to gain under 8 meV more (16 in r²SCAN, after its first step), so distances may be a few hundredths of an Å off its own minimum, or still the last one's. One k-point can split bonds that should be equal, by as much as 6% for a soft centre in a narrow gap, and so a splitting of that size doesn't show a real distortion. A guest's move off its site may be false too. Orbitals are Kohn–Sham ones at the supercell's one k-point, which misses the band edges, and count from that functional's own valence-band top with no correction for the cell's charge, so they aren't transition levels. The nearest atoms needn't all be bonded.", "host_band_edges_on_r²SCAN's_structure_with_the_mean_potentials_aligned": {"r²SCAN": {"valence_band_top_eV": 0.0, "conduction_band_bottom_eV": 2.66}, "HSE06": {"valence_band_top_eV": -0.92, "conduction_band_bottom_eV": 2.95}}, "host_static_permittivity_in_r²SCAN_principal_values": [6.5, 6.9, 7.7], "r²SCAN": {"moments_and_shares": "within VASP's atomic spheres", "nearest_atoms_of_the_replaced_atom_Å": {"O": [1.96, 1.96, 1.97, 1.97]}, "by_charge": {"+4": {"no_atom_moved_in_this_functional": true, "nearest_atoms_Å": {"O": [1.79, 1.79, 1.81, 1.81]}, "guest_off_its_site_Å": 0.09, "largest_move_of_a_host_atom_Å": 0.29, "the_cell's_moment_μB": 0, "highest_filled_orbital": {"eV": -0.26, "percent_on_the_guest": 0}, "lowest_empty_orbital": {"eV": 2.21, "percent_on_the_guest": 71}}, "+3": {"nearest_atoms_Å": {"O": [1.86, 1.86, 1.89, 1.9]}, "guest_off_its_site_Å": 0.16, "largest_move_of_a_host_atom_Å": 0.24, "the_cell's_moment_μB": 1, "moment_on_the_guest_μB": 0.8, "highest_filled_orbital": {"eV": 1.64, "percent_on_the_guest": 72}, "lowest_empty_orbital": {"eV": 2.37, "percent_on_the_guest": 72}}, "+2": {"nearest_atoms_Å": {"O": [1.94, 1.94, 1.95, 2.06]}, "guest_off_its_site_Å": 0.33, "largest_move_of_a_host_atom_Å": 0.33, "the_cell's_moment_μB": 2, "moment_on_the_guest_μB": 1.67, "highest_filled_orbital": {"eV": 1.89, "percent_on_the_guest": 74}, "lowest_empty_orbital": {"eV": 3.19, "percent_on_the_guest": 8}}, "+1": {"nearest_atoms_Å": {"O": [1.94, 1.94, 1.94, 2.22]}, "guest_off_its_site_Å": 0.34, "largest_move_of_a_host_atom_Å": 0.14, "the_cell's_moment_μB": 3, "moment_on_the_guest_μB": 2.03, "highest_filled_orbital": {"eV": 2.36, "percent_on_the_guest": 44}, "lowest_empty_orbital": {"eV": 3.3, "percent_on_the_guest": 6}}, "0": {"is_settled": false, "nearest_atoms_Å": {"O": [1.84, 2.02, 2.03, 2.16]}, "guest_off_its_site_Å": 0.39, "largest_move_of_a_host_atom_Å": 1.19, "the_cell's_moment_μB": 2, "moment_on_the_guest_μB": 1.53, "highest_filled_orbital": {"eV": 2.34, "percent_on_the_guest": 67}, "lowest_empty_orbital": {"eV": 3.27, "percent_on_the_guest": 76}}}}, "HSE06": {"moments_and_shares": "Hirshfeld's and Voronoi's, in our DFT code", "nearest_atoms_of_the_replaced_atom_Å": {"O": [1.96, 1.96, 1.97, 1.98]}, "by_charge": {"+4": {"nearest_atoms_Å": {"O": [1.77, 1.78, 1.8, 1.8]}, "guest_off_its_site_Å": 0.07, "largest_move_of_a_host_atom_Å": 0.31, "the_cell's_moment_μB": 0, "highest_filled_orbital": {"eV": -0.27, "percent_on_the_guest": 0}, "lowest_empty_orbital": {"eV": 3.83, "percent_on_the_guest": 55}}, "+3": {"nearest_atoms_Å": {"O": [1.84, 1.84, 1.87, 1.88]}, "guest_off_its_site_Å": 0.17, "largest_move_of_a_host_atom_Å": 0.26, "the_cell's_moment_μB": 1, "moment_on_the_guest_μB": 0.74, "highest_filled_orbital": {"eV": 1.98, "percent_on_the_guest": 57}, "lowest_empty_orbital": {"eV": 4.03, "percent_on_the_guest": 57}}, "+2": {"nearest_atoms_Å": {"O": [1.92, 1.92, 1.92, 2.04]}, "guest_off_its_site_Å": 0.34, "largest_move_of_a_host_atom_Å": 0.33, "the_cell's_moment_μB": 2, "moment_on_the_guest_μB": 1.54, "highest_filled_orbital": {"eV": 2.32, "percent_on_the_guest": 60}, "lowest_empty_orbital": {"eV": 4.46, "percent_on_the_guest": 3}}, "+1": {"nearest_atoms_Å": {"O": [1.93, 1.93, 1.93, 2.23]}, "guest_off_its_site_Å": 0.36, "largest_move_of_a_host_atom_Å": 0.14, "the_cell's_moment_μB": 3, "moment_on_the_guest_μB": 2.03, "highest_filled_orbital": {"eV": 2.96, "percent_on_the_guest": 38}, "lowest_empty_orbital": {"eV": 4.55, "percent_on_the_guest": 4}}}}, "DD-RSH-CAM": {"moments_and_shares": "Hirshfeld's and Voronoi's, in our DFT code", "nearest_atoms_of_the_replaced_atom_Å": {"O": [1.96, 1.96, 1.96, 1.97]}, "by_charge": {"+4": {"nearest_atoms_Å": {"O": [1.75, 1.77, 1.77, 1.77]}, "guest_off_its_site_Å": 0.06, "largest_move_of_a_host_atom_Å": 0.31, "the_cell's_moment_μB": 0, "highest_filled_orbital": {"eV": -0.32, "percent_on_the_guest": 0}, "lowest_empty_orbital": {"eV": 5.9, "percent_on_the_guest": 55}}, "+3": {"nearest_atoms_Å": {"O": [1.82, 1.82, 1.86, 1.86]}, "guest_off_its_site_Å": 0.13, "largest_move_of_a_host_atom_Å": 0.24, "the_cell's_moment_μB": 1, "moment_on_the_guest_μB": 0.75, "highest_filled_orbital": {"eV": 2.12, "percent_on_the_guest": 57}, "lowest_empty_orbital": {"eV": 6.14, "percent_on_the_guest": 57}}, "+2": {"nearest_atoms_Å": {"O": [1.91, 1.91, 1.92, 2.03]}, "guest_off_its_site_Å": 0.32, "largest_move_of_a_host_atom_Å": 0.33, "the_cell's_moment_μB": 2, "moment_on_the_guest_μB": 1.58, "highest_filled_orbital": {"eV": 2.42, "percent_on_the_guest": 60}, "lowest_empty_orbital": {"eV": 6.33, "percent_on_the_guest": 3}}, "+1": {"nearest_atoms_Å": {"O": [1.92, 1.93, 1.93, 2.24]}, "guest_off_its_site_Å": 0.34, "largest_move_of_a_host_atom_Å": 0.14, "the_cell's_moment_μB": 3, "moment_on_the_guest_μB": 2.11, "highest_filled_orbital": {"eV": 3.52, "percent_on_the_guest": 43}, "lowest_empty_orbital": {"eV": 6.45, "percent_on_the_guest": 3}}, "0": {"nearest_atoms_Å": {"O": [1.79, 2.01, 2.02, 2.15]}, "guest_off_its_site_Å": 0.39, "largest_move_of_a_host_atom_Å": 1.11, "the_cell's_moment_μB": 2, "moment_on_the_guest_μB": 1.58, "highest_filled_orbital": {"eV": 3.47, "percent_on_the_guest": 21}, "lowest_empty_orbital": {"eV": 6.73, "percent_on_the_guest": 7}}}}}, "structure": {"host": {"relaxed_in": "r²SCAN", "relaxed_by": "our DFT code", "cell": {"a": 3.265, "b": 5.614, "c": 5.153}, "sites": [["Mg", "2a", 0, 0.1706, 0], ["Zn", "2b", 0.5, 0.333, 0.5002], ["O", "2a", 0, 0.1638, 0.6163], ["O", "2b", 0.5, 0.3324, 0.1146]], "starting_structure": "an ordered model of a disordered alloy, made by putting other elements into a structure from the Materials Project or the Crystallography Open Database and relaxing it with the learned potential PET-OMat"}, "defect_in_r²SCAN": {"supercell_vectors_Å": [[-6.529, 5.614, 5.153], [-6.529, 5.614, -5.153], [-6.529, -5.614, 5.153]], "the_16_nearest_atoms_from_the_guest_by_charge_Å": {"+4": [["O", 0.01, -0.07, -1.78], ["O", 0.0, -1.71, 0.55], ["O", -1.52, 0.87, 0.45], ["O", 1.52, 0.87, 0.46], ["O", 0.0, 0.01, 2.95], ["Mg", 0.0, -1.93, 2.65], ["Zn", 1.68, 0.99, 2.73], ["Zn", -1.69, 0.99, 2.73], ["Mg", 3.36, 0.02, -0.09], ["Mg", -3.37, 0.02, -0.09], ["Mg", 0.0, -1.99, -2.75], ["Zn", 1.64, 3.03, -0.13], ["Zn", -1.64, 3.03, -0.13], ["Zn", 1.86, -2.93, -0.14], ["Zn", -1.86, -2.92, -0.14], ["Zn", 1.85, 1.07, -2.78]], "+3": [["O", -1.64, 0.8, 0.36], ["O", 1.64, 0.8, 0.36], ["O", 0.0, -1.83, 0.48], ["O", 0.0, -0.03, -1.9], ["O", 0.0, -0.04, 2.8], ["Mg", 0.0, -2.01, 2.51], ["Zn", -1.71, 0.92, 2.57], ["Zn", 1.72, 0.92, 2.57], ["Zn", 1.65, 2.9, -0.21], ["Zn", -1.65, 2.9, -0.22], ["Mg", -3.38, -0.08, -0.21], ["Mg", 3.38, -0.08, -0.21], ["Mg", 0.0, -1.95, -2.78], ["Zn", 1.75, -2.94, -0.21], ["Zn", -1.76, -2.94, -0.22], ["Zn", 1.74, 0.96, -2.82]], "+2": [["O", 1.68, 0.94, 0.26], ["O", -1.68, 0.93, 0.25], ["O", 0.0, -1.93, 0.28], ["O", 0.0, -0.02, -2.06], ["O", 0.0, -0.03, 2.52], ["Mg", 0.0, -2.01, 2.3], ["Zn", 1.74, 0.98, 2.34], ["Zn", -1.75, 0.98, 2.34], ["Zn", 1.64, 2.9, -0.39], ["Zn", -1.64, 2.9, -0.39], ["Mg", 3.34, 0.0, -0.37], ["Mg", -3.34, 0.0, -0.37], ["Zn", 1.73, -2.89, -0.39], ["Zn", -1.74, -2.89, -0.39], ["Mg", 0.0, -1.88, -2.91], ["Zn", 1.63, 0.93, -2.92]], "+1": [["O", 1.69, 0.52, 0.78], ["O", -1.69, 0.52, 0.78], ["O", 0.0, -0.43, -1.89], ["O", 0.0, -2.11, 0.68], ["Zn", 1.58, 2.51, 0.09], ["Zn", -1.58, 2.51, 0.09], ["Zn", 1.71, 0.65, -2.5], ["Zn", -1.71, 0.65, -2.5], ["O", 0.0, -0.35, 3.31], ["Zn", 1.65, 0.59, 2.84], ["Zn", -1.65, 0.59, 2.84], ["Mg", 3.33, -0.36, 0.11], ["Mg", -3.34, -0.36, 0.11], ["Mg", 0.0, -2.33, -2.47], ["Mg", 0.0, -2.22, 2.67], ["Zn", -1.64, -3.13, 0.11]], "0, not settled": [["O", -1.48, -0.31, 1.05], ["O", 0.49, -0.2, -1.95], ["O", 1.89, 0.68, 0.34], ["O", 0.35, -2.08, 0.47], ["Zn", -1.16, 2.44, -0.2], ["Zn", -1.32, 0.79, -2.52], ["Mg", -3.05, -0.33, -0.16], ["Zn", -1.33, 0.7, 2.77], ["Zn", 1.91, 0.71, 2.45], ["O", 0.36, -0.25, 3.18], ["Mg", 0.32, -2.08, 2.47], ["Zn", 1.93, 2.68, -0.15], ["Zn", -1.36, -3.01, -0.11], ["Mg", 0.36, -2.1, -2.63], ["Zn", 2.08, 0.8, -2.69], ["Mg", 3.59, -0.21, -0.17]]}}}, "notes": {"on all the methods": ["Charges from +4 to 0 were calculated, in a supercell of 64 atoms whose images lie 10.0 Å apart. There, at one mean-value k-point, away from Γ, VASP relaxed 85 defect structures with PBEsol, and then, with r²SCAN, the best at each charge that the defect held. A relaxation stops, often at its first step in the second functional, once it is predicted to gain under 4 meV more in the first or 8 meV in the second (16 after its first step), and that gain is counted. One that runs out of steps may have up to 50 meV left. The size correction (after Kumagai and Oba) uses a static permittivity of 6.5 to 7.7 by axis. Of the structures in PBEsol, 44 began from random distortions, at charges of +4, +3, +2, +1 and 0, and five of these came to no usable end. Where PBEsol left other forms near the best there, the lowest few were relaxed in r²SCAN too. Last, ten in PBEsol began from the best structure of a nearby charge. That stage found no clearly lower state that is counted. Since the first supercell's size can decide between close structures, three more of them, at charges of +3 and +1, were relaxed in r²SCAN in a larger one too. No clearly lower state came of that.", "Only the nearest neighbours are listed, so longer bonds may be left out.", "Every value leaves out spin–orbit coupling, which in r²SCAN hardly changes the host's gap. It is strong in the 5d shell of W, so any level or spin that involves that shell is less sure.", "The host was relaxed with its symmetry kept. On a coarser k-mesh that both codes took, VASP's gap with the supercell's PAW files differs from our DFT code's in HSE06 by −0.040 eV (−1.0%), and in DD-RSH-CAM by −0.059 eV (−1.0%). The conduction-band bottom is set by our DFT code's gap, so depths below it from VASP's cells would change by as much against VASP's own.", "DD-RSH-CAM's share of exact exchange comes from the electronic permittivity in r²SCAN, and wasn't made self-consistent. Fitted to the screening in the random-phase approximation on r²SCAN's bands, its inverse range is 1.39 Å⁻¹.", "The search can still miss a lower structure. In 91 settled defects of a random sample, twelve further random starting structures at each charge that they held lowered the least energy at some Fermi level by over 0.1 eV in 11, in r²SCAN's first supercell. The median of those falls was 0.4 eV (17% of the gap), and the largest 1.9 eV. Counting unstable charges too, 27 of 424 states fell by over 0.1 eV. This record's values include no such further random structures.", "To scale any error here, 0.1 eV is 2.6% of this crystal's gap in HSE06. The tests and other runs of ours that the methods' notes cite mostly used earlier builds of the programs."], "on r²SCAN": ["Aligned by the mean electrostatic potential, HSE06's valence-band top lies 0.92 eV below r²SCAN's, and its conduction-band bottom 0.29 eV above r²SCAN's, whose gap is 2.66 eV with the supercell's settings. Unless it is said below, a deep level stays put while those edges move, so its depth changes by that edge's shift.", "With r²SCAN, VASP also relaxed the states that are stable or nearly so in a larger supercell, of 160 atoms whose images lie 13.1 Å apart, and corrected them likewise. That changed their energies by −0.32 eV at +4, −0.16 eV at +3, −0.12 eV at +2, −0.08 eV at +1 and −0.02 eV at 0. The results include those changes, while the structures and the relaxation that follows a capture are the first cell's. Any other charge takes the change of the nearest one that was repeated. Counting from the valence-band top, the first cell alone gave (+4/+3) at 1.12 eV; (+3/+2) at 1.85 eV; (+2/+1) at 3.42 eV; (+1/0) at 3.79 eV. A still larger cell might move (+4/+3) and the formation energy by up to as much again, either way.", "At a charge of +4, it has 4 O at 1.80 Å, where Mg had 4 O at 1.97 Å. At a charge of +3, with one unpaired electron and 85% of the atoms' spin on one W, it has 4 O at 1.86 to 1.90 Å, where Mg had 4 O at 1.97 Å. At a charge of +2, with two unpaired electrons and 88% of the atoms' spin on one W, it has 4 O at 1.94 to 2.06 Å, where Mg had 4 O at 1.97 Å, and lies 0.3 Å off the site. At a charge of +1, with three unpaired electrons and 78% of the atoms' spin on one W, it has 4 O at 1.94 to 2.22 Å, where Mg had 4 O at 1.97 Å, and lies 0.3 Å off the site. At a charge of 0, with two unpaired electrons and 82% of the atoms' spin on one W, it has 4 O at 1.84 to 2.16 Å, where Mg had 4 O at 1.97 Å, and lies 0.4 Å off the site, and one O atom has moved 1.2 Å off its site.", "These energies put the crystal 51 meV per atom above its competing phases of other formulas, so it is taken as level with them, which narrows the chemical potentials' range or fixes them.", "At a charge of +3 the defect can capture an electron from the conduction-band bottom, which frees 1.98 eV. The atoms then move, by 3.2 amu^½ Å in mass-weighted distance, and give 0.99 eV to phonons, so the emission peaks at 0.99 eV. Of that relaxation, 0.30 eV is the correction for the cell's size, mostly for the ions' polarisation beyond it. The motion and its forces are only those within the cell. By the forces that set off that motion, the phonons' mean energy is 62 meV, and so the Huang–Rhys factor is 16. That makes the band 0.59 eV wide at half its height in the cold, and 0.64 eV at 300 K. The two states' parabolas cross 0.25 eV up, which is the classical barrier to capture without light. Any error in HSE06's gap passes into these energies. Stiff modes rule the phonons' mean energy, so the Huang–Rhys factor is a lower bound. This isn't the light of a transition within W's own d or f shells, which wasn't calculated. In our tests of an earlier version of this method in GaN, emission peaks were 0.15 to 0.9 eV too low, or 4 to 26% of its gap.", "Where W has a partly filled d or f shell, its levels are less sure, since r²SCAN misplaces such a shell. The spin isn't settled, since in the first supercell, with no unpaired electrons the charge of 0 lies only about 0.05 eV higher than with two. No run was made at a negative charge, since the search stops where PBEsol shows no level of the defect's own for more electrons, so such a state isn't ruled out.", "O₂ is taken as no richer than at 1000 K and 1 bar, and all else is at 0 K. With the Fermi level less than 1.66 eV above the valence-band top its energy is below zero, so it would form until it had pushed the Fermi level back. No growth is in equilibrium with so unstable a crystal. ", "The size correction reaches 5.1 eV in the first supercell, so the energy at a charge of +4 and +3 is less sure. The level (+1/0) lies inside r²SCAN's own conduction band, and would leave the gap if it moved with that edge to HSE06's. HSE06 often makes so wide a gap too narrow, by a few tenths of an eV or, in the widest, by over 2 eV, so levels may lie further from one edge or both than is given, and one just inside the true gap may be missed. The edges' error also passes into the formation energies of charged states, and of those with a shallow or localised carrier.", "The chemical potentials rest on energies at 0 K in r²SCAN, by our DFT code, of the elements, the host and any competing phases, each relaxed within its symmetry and searched for lower magnetic states in small cells. Those phases were picked from lists of known and predicted crystals by earlier calculations and learned potentials' estimates, so one may have been missed. Unmeasured cells that seem to be only the host with a little of the guest weren't counted."], "on HSE06": ["Our DFT code then relaxed the perfect cell and seven of the defect's structures in HSE06, on the same lattice. The perfect cell's atoms moved by up to 0.01 Å, which gained 0.01 eV, and the defect's structures were given the same moves beforehand. The valence-band top and the gap of 3.87 eV are HSE06's by our DFT code for the crystal's own cell, whose atoms were relaxed likewise, but on a k-mesh and with its symmetry kept. That hardly changed the gap.", "At each structure's end our DFT code searched for a lower electronic state, with the net spin free. The atoms were held in that search, so it can miss a state that is lower only once they have moved. For the states that count it found none more than 0.03 eV lower.", "With r²SCAN, VASP also relaxed the states that are stable or nearly so in a larger supercell, of 160 atoms whose images lie 13.1 Å apart, and corrected them likewise. That changed their energies by −0.32 eV at +4, −0.16 eV at +3, −0.12 eV at +2, −0.08 eV at +1 and −0.02 eV at 0. HSE06 wasn't run in that cell, and its energies at those charges are given the same changes. A still larger cell might move a level by up to as much again, either way. Any other charge takes the change of the nearest one that was repeated.", "As the Fermi level rises through the gap, the defect's charge goes from +4 to +3, then +2, then +1, then 0. (+4/+3) lies 1.36 eV above the valence-band top and 2.50 eV below the conduction-band bottom. (+3/+2) lies 1.91 eV above the valence-band top and 1.96 eV below the conduction-band bottom. (+2/+1) lies 3.59 eV above the valence-band top and 0.27 eV below the conduction-band bottom. (+1/0) isn't settled: at a charge of 0, a further electron may well be held like the one before it, but this method can't show by how much. It isn't known whether the defect can turn negative.", "Counting from the valence-band top, the study from r²SCAN's energies, in the same gap, has (+4/+3) at 1.28 eV; (+3/+2) at 1.89 eV; (+2/+1) at 3.46 eV; (+1/0) at 3.84 eV.", "At a charge of +4, it has 4 O at 1.77 to 1.80 Å, where Mg had 4 O at 1.97 Å. At a charge of +3, with one unpaired electron and 74% of the atoms' spin on one W, it has 4 O at 1.84 to 1.88 Å, where Mg had 4 O at 1.97 Å. At a charge of +2, with two unpaired electrons and 77% of the atoms' spin on one W, it has 4 O at 1.92 to 2.04 Å, where Mg had 4 O at 1.97 Å, and lies 0.3 Å off the site. At a charge of +1, with three unpaired electrons and 68% of the atoms' spin on one W, it has 4 O at 1.93 to 2.23 Å, where Mg had 4 O at 1.97 Å, and lies 0.4 Å off the site.", "The defect's own relaxation in HSE06 gained 0.06 eV at +4, 0.06 eV at +3, 0.05 eV at +2, 0.02 eV at +1 and 0.02 eV at 0.", "At a charge of +3 the defect can capture an electron from the conduction-band bottom, which frees 1.96 eV. The atoms then move, by 3.4 amu^½ Å in mass-weighted distance, and give 1.18 eV to phonons, so the emission peaks at 0.78 eV. Of that relaxation, 0.32 eV is the correction for the cell's size, mostly for the ions' polarisation beyond it. The motion and its forces are only those within the cell. By the forces that set off that motion, the phonons' mean energy is 78 meV, and so the Huang–Rhys factor is 15. That makes the band 0.72 eV wide at half its height in the cold, and 0.75 eV at 300 K. The two states' parabolas cross 0.13 eV up, which is the classical barrier to capture without light. Any error in HSE06's gap passes into these energies. Stiff modes rule the phonons' mean energy, so the Huang–Rhys factor is a lower bound. This isn't the light of a transition within W's own d or f shells, which wasn't calculated. This hybrid's light, as it's calculated here, wasn't checked against measurement.", "Where W has a partly filled d or f shell, its levels are less sure, since its starting structures and spins come from semilocal functionals, and a hybrid too can misplace such a shell.", "These further numbers aren't settled. By HSE06's own states, at +4, +3, +2, +1 and 0, (+1/0) lies 0.14 eV inside the conduction band.", "HSE06 often makes so wide a gap too narrow, by a few tenths of an eV or, in the widest, by over 2 eV, so levels may lie further from one edge or both than is given, and one just inside the true gap may be missed."], "on DD-RSH-CAM": ["Our DFT code then relaxed the perfect cell and seven of the defect's structures in DD-RSH-CAM, on the same lattice. The perfect cell's atoms moved by up to 0.01 Å, which gained 0.01 eV, and the defect's structures were given the same moves beforehand. The valence-band top and the gap of 5.73 eV are DD-RSH-CAM's by our DFT code for the crystal's own cell, whose atoms were relaxed likewise, but on a k-mesh and with its symmetry kept. That widened the gap by 0.01 eV. DD-RSH-CAM's share of exact exchange falls from 100% at short range to 30% at long range, which is the inverse of the crystal's electronic permittivity, and is half way between at 0.3 Å.", "At each structure's end our DFT code searched for a lower electronic state, with the net spin free. The atoms were held in that search, so it can miss a state that is lower only once they have moved. For the states that count it found none more than 0.03 eV lower.", "With r²SCAN, VASP also relaxed the states that are stable or nearly so in a larger supercell, of 160 atoms whose images lie 13.1 Å apart, and corrected them likewise. That changed their energies by −0.32 eV at +4, −0.16 eV at +3, −0.12 eV at +2, −0.08 eV at +1 and −0.02 eV at 0. DD-RSH-CAM wasn't run in that cell, and its energies at those charges are given the same changes. A still larger cell might move a level by up to as much again, either way. Any other charge takes the change of the nearest one that was repeated.", "As the Fermi level rises through the gap, the defect's charge goes from +4 to +3, then +2, then +1, then 0. (+4/+3) lies 2.38 eV above the valence-band top and 3.35 eV below the conduction-band bottom. (+3/+2) lies 2.97 eV above the valence-band top and 2.76 eV below the conduction-band bottom. (+2/+1) lies 4.88 eV above the valence-band top and 0.85 eV below the conduction-band bottom. (+1/0) lies 5.67 eV above the valence-band top and 0.07 eV below the conduction-band bottom. No negative state was found to be stable in the gap.", "Counting from the valence-band top, the study from r²SCAN's energies, in HSE06's gap of 3.9 eV, has (+4/+3) at 1.28 eV; (+3/+2) at 1.89 eV; (+2/+1) at 3.46 eV; (+1/0) at 3.84 eV. That puts (+4/+3) 2.59 eV, (+3/+2) 1.98 eV, (+2/+1) 0.41 eV and (+1/0) 0.02 eV below HSE06's conduction-band bottom.", "At a charge of +4, it has 4 O at 1.75 to 1.77 Å, where Mg had 4 O at 1.97 Å. At a charge of +3, with one unpaired electron and 74% of the atoms' spin on one W, it has 4 O at 1.82 to 1.86 Å, where Mg had 4 O at 1.97 Å. At a charge of +2, with two unpaired electrons and 79% of the atoms' spin on one W, it has 4 O at 1.91 to 2.03 Å, where Mg had 4 O at 1.97 Å, and lies 0.3 Å off the site. At a charge of +1, with three unpaired electrons and 70% of the atoms' spin on one W, it has 4 O at 1.92 to 2.24 Å, where Mg had 4 O at 1.97 Å, and lies 0.3 Å off the site. At a charge of 0, with two unpaired electrons and 76% of the atoms' spin on one W, it has 4 O at 1.79 to 2.15 Å, where Mg had 4 O at 1.97 Å, and lies 0.4 Å off the site, and one O atom has moved 1.1 Å off its site.", "The defect's own relaxation in DD-RSH-CAM gained 0.16 eV at +4, 0.12 eV at +3, 0.08 eV at +2, 0.03 eV at +1 and 0.08 eV at 0.", "At a charge of +2 the defect can capture a hole from the valence-band top, which frees 2.97 eV. The atoms then move, by 3.6 amu^½ Å in mass-weighted distance, and give 1.32 eV to phonons, so the emission peaks at 1.65 eV. Of that relaxation, 0.35 eV is the correction for the cell's size, mostly for the ions' polarisation beyond it. The motion and its forces are only those within the cell. By the forces that set off that motion, the phonons' mean energy is 78 meV, and so the Huang–Rhys factor is 17. That makes the band 0.76 eV wide at half its height in the cold, and 0.79 eV at 300 K. The two states' parabolas cross 0.51 eV up, which is the classical barrier to capture without light. Any error in DD-RSH-CAM's gap passes into these energies. Stiff modes rule the phonons' mean energy, so the Huang–Rhys factor is a lower bound. This isn't the light of a transition within W's own d or f shells, which wasn't calculated. This hybrid's light, as it's calculated here, wasn't checked against measurement.", "Where W has a partly filled d or f shell, its levels are less sure, since its starting structures and spins come from semilocal functionals, and a hybrid too can misplace such a shell. No run was made at a negative charge, since the search stops where PBEsol shows no level of the defect's own for more electrons, so such a state isn't ruled out.", "In our tests on oxides of Zn, Cd or main-group metals, DD-RSH-CAM's gap was usually wider than the measured one, in nine of them by 0.7 eV on average. So this gap may be too wide, and levels may lie nearer one edge or both than is given."]}, "run_times": ["HSE06 single point, with a search for lower states, in our DFT code, 2 runs (64 atoms): 159 to 308 s each on 8 vCPUs (AMD EPYC).", "HSE06 relaxation, with a search for lower states, in our DFT code, 8 runs (64 atoms): 133 to 1,767 s each on 8 vCPUs (AMD EPYC, Intel Xeon).", "HSE06 band edges of the host in our DFT code (8 atoms): 12 s on 16 vCPUs (AMD EPYC).", "HSE06 relaxation of the host's own cell in our DFT code (8 atoms): 16 s on 8 vCPUs (AMD EPYC).", "HSE06 band edges of the host in our DFT code (8 atoms): 24 s on 8 vCPUs (AMD EPYC).", "DD-RSH-CAM single point, with a search for lower states, in our DFT code, 2 runs (64 atoms): 240 to 1,284 s each on 8 vCPUs (AMD EPYC).", "DD-RSH-CAM relaxation, with a search for lower states, in our DFT code, 8 runs (64 atoms): 191 to 7,196 s each on 8 vCPUs (AMD EPYC, Intel Xeon).", "DD-RSH-CAM band edges of the host in our DFT code (8 atoms): 14 s on 16 vCPUs (AMD EPYC).", "DD-RSH-CAM relaxation of the host's own cell in our DFT code (8 atoms): 81 s on 8 vCPUs (Intel Xeon).", "DD-RSH-CAM band edges of the host in our DFT code (8 atoms): 54 s on 8 vCPUs (Intel Xeon).", "HSE06 single point of a reference in our DFT code, 2 runs (1 to 2 atoms): 19 to 24 s each on 8 vCPUs (AMD EPYC).", "r²SCAN single point, with a search for lower states, in our DFT code, 6 runs (64 atoms): 29 to 246 s each on 8 vCPUs (AMD EPYC, Intel Xeon).", "r²SCAN single point of a reference in our DFT code, 2 runs (1 to 2 atoms): 4 s each on 8 vCPUs (AMD EPYC).", "G₀W₀ of the host in our DFT code (8 atoms): 10 s on 16 vCPUs (AMD EPYC).", "G₀W₀ of a doped supercell in our DFT code (64 atoms): 107 s on 16 vCPUs (AMD EPYC)."]}